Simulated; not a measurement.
{"formula": "CeS", "space_group": "Fm-3m", "property": "the elastic constants, and the bulk, shear and Young's moduli", "method": {"name": "small strains, starting from the crystal as relaxed in revTPSS", "program": "VASP 6.6.1", "run_in": "revTPSS", "as_run": ["VASP strained the relaxed crystal, in revTPSS."], "in_general": "The cell is strained slightly along each independent direction, its atoms are relaxed, and the elastic constants are read from the stresses, in the ground state's own method and magnetic order. The moduli are Hill's means for a dense polycrystal at 0 K. They say how a perfect crystal gives at first, and nothing of when it yields or breaks. Our DFT code, VASP or ABINIT gives the forces and stresses, and our own scripts fit the constants to them. Outside our DFT code they also relax the atoms, and they correct VASP's stress for its cutoff."}, "notes": ["VASP strained the relaxed crystal, in revTPSS."], "caution": "Some of these results are doubtful; see the notes after them.", "structure": {"cell": {"a": 5.654}, "sites": [["Ce", "4a", 0, 0, 0], ["S", "4b", 0.5, 0.5, 0.5]], "relaxed_in": "revTPSS", "starting_structure": "a measured one from the Crystallography Open Database"}, "values": {"bulk_modulus_in_GPa": 93, "shear_modulus_in_GPa": 54, "Young's_modulus_in_GPa": 137}, "notes_on_the_results": {"notes": ["Elastic constants in GPa (atoms relaxed under strains of about 2%): C₁₁ = 260, C₁₂ = 9.7, C₄₄ = 28.7.", "A polycrystal, by Hill's mean: bulk modulus 93.2 GPa, shear modulus 54.4 GPa, Young's modulus 137 GPa, Poisson's ratio 0.26. The crystal is so anisotropic that the mean is only a rough guide, since Reuss's and Voigt's bounds put the shear modulus between 41.5 and 67.3 GPa."]}, "run_times": {"this_calculation": ["The learned potential PET-OMat, finite-difference Hessian to precondition DFT's relaxation, 2 runs (2 atoms): 1 s each on 4 vCPUs (Intel Xeon).", "VASP, revTPSS relaxation in a fixed cell for the elastic constants, 2 runs (2 atoms, 21×21×21 k-mesh, 1 step): 3.5 min each on 16 vCPUs (AMD EPYC).", "Together these used 1.9 vCPU-hours."]}}